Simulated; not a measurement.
{"molecule": "RhI2", "what": "How rhodium diiodide ionises, takes up an electron and breaks into ions, in the gas", "formula": "I2Rh", "about": "Each species is calculated as one molecule in vacuum, in its lowest form found. Molecules are chosen to fill series, and some have never been made.", "series": ["The ions of MI2, in the gas", "The ions of RhX2, in the gas", "The ions of RhIₙ, in the gas", "Ions by the loss of I from MI2, in the gas", "Ions by the loss of X from RhX2, in the gas", "Ions by the loss of I from RhIₙ, in the gas"], "method": {"program": "PySCF 2.15.1, with density fitting. Our own code converges most of its orbitals, by direct minimisation, moves the atoms, and does some of its sums in a faster order.", "structures": "Relaxed in ωB97X-D3(BJ) and def2-TZVP (def2-SVP on C and H past 12 atoms), with core potentials beyond Kr, and with diffuse s and p functions for an anion. Differences of its forces gave the harmonic vibrations. Hirshfeld's charges and spins rest on spherical, spin-restricted Hartree–Fock atoms in their ground configurations, with fractional fillings.", "search": "A neutral's shapes, conformers and spins were searched with the learned potential OrbMol-v2, and then with DFT. Each ion was relaxed in its likely spins, first in def2-SVP, from the neutral's structure, from forms that the potential proposed and, with up to 8 atoms, from stretched and bent ones. It's the lowest form that any start reached, even if its bonds changed. Other isomers weren't searched for, and may lie lower.", "energies": "Differences of single points on those structures, with all electrons and scalar relativity (X2C), in x2c-TZVPPall with diffuse s, p and d functions (on H, x2c-TZVPall with a diffuse s). Each electronic state is the lowest found in ωB97X-D3(BJ), and the other methods start from it. Open shells are unrestricted, and so is a singlet where that was found to lower it. The main method is ωB97M-V, whose VV10 term is added after convergence, and B2GP-PLYP is a double hybrid. Each species has the spin that is lowest in ωB97M-V, unless all three other functionals put another lower. PBE0, and r²SCAN more so, tend to spread a hole or an extra electron too widely, which makes such ions too stable. An anion counts only if it holds its electron, in ωB97M-V and at its own structure, since the energy of one that doesn't depends on the basis.", "CCSD(T)": "On BHandHLYP's determinant of the same state, in x2c-QZVPPall with diffuse s to f functions (on H, x2c-TZVPPall with diffuse s and p). The empty orbitals are cut to the natural ones with fillings over about 10⁻⁴, and MP2 adds the rest. The valence is correlated, with the outer core of groups 1 to 12 and the filled d shell of groups 13 and 14. It isn't extrapolated to a complete basis.", "shared_terms": "Every method's value includes the same spin–orbit shift, from two-component X2C with Boettger's screening, in a split-valence basis, with 30% exact and 70% non-collinear Slater exchange, whose spin part is scaled where a transition metal's spin would otherwise change. In tests that scaling itself lowered a state by up to 0.14 eV (2% of an ionisation energy), and which states had it isn't recorded. The shift can also miss much of a degenerate level's lowering, which matters most in small radicals of heavy metals. Adiabatic values and thresholds are for 0 K, with the same unscaled zero-point energies. Vertical ones have none. An affinity is positive where the anion lies below the neutral.", "neutrals_whose_search_was_refined_in_PBE0-D3(BJ)_in_dft": ["RhI2", "RhI"]}, "checks_against_measurements": ["On 24 measured vertical ionisation energies of transition metals' compounds (d⁰ and d¹⁰ halides and oxides, metallocenes and two carbonyls), ωB97M-V is off by a mean of 0.22 eV (2.3%), which passes the limit of 5% that was set beforehand, as do its trends. It had no case like this one, so this counts as unchecked.", "On 23 measured adiabatic ionisation energies of transition metals' compounds (small oxides, carbonyls, Cp compounds and three monofluorides), ωB97M-V is off by a mean of 0.22 eV (2.9%), which passes the limit of 5% that was set beforehand, as do its trends. It had no case like this one, so this counts as unchecked.", "On 36 measured adiabatic electron affinities of transition metals' compounds (mostly oxides and carbonyls, with only two halides), ωB97M-V is off by a mean of 0.20 eV (9.8%), which passes the limit of 12% that was set beforehand, as do its trends. It had no case like this one, so this counts as unchecked.", "On 14 measured vertical detachment energies (two thirds of them of metal halides' closed-shell anions), ωB97M-V is off by a mean of 0.13 eV (2.7%), but that is too few to judge. It gave no value for 1 more. Its mean signed error is -2.0%, and its largest is 0.22 eV. Its differences between related molecules are 17% off, and 5 of the 5 that are clearly not zero have the right sign. The other methods' mean errors are PBE0-D3(BJ) 11.1% on 14, r²SCAN-D4 15.0% on 14, B2GP-PLYP-D3(BJ) 5.4% on 14, CCSD(T) 1.2% on 14.", "On 16 measured thresholds of dissociative ionisation (of halomethanes, three hydrides and three carbonyls), ωB97M-V is off by a mean of 0.25 eV (2.1%), which passes the limit of 3% that was set beforehand, as do its trends. It had no case like this one, so this counts as unchecked.", "Vertical affinities and the other thresholds have no check of their own."], "check_of_the_search": "120 of these molecules, of up to 25 atoms, were drawn at random and calculated again from other starts, with twice the search. Of 63 main-group ones, 59 kept their ionisation energies and adiabatic affinity within 0.05 eV (about 0.5% of an ionisation energy), and in 1 a value changed by over 0.2 eV or only one search found the ion. Of 57 with a transition metal, 54 kept their ionisation energies and adiabatic affinity within 0.05 eV (about 0.5% of an ionisation energy), and in none a value changed by over 0.2 eV or only one search found the ion.", "check_in_a_second_code": "Psi4 1.11 repeated ωB97M-V's single points for 56 small molecules drawn at random, from its own first guess and with no search for the electronic state. Of 99 adiabatic ionisation energies and affinities, 88 agree within 0.02 eV (about 0.2% of an ionisation energy, or 1% of an affinity), and 9 differ by over 0.1 eV. In 8 of those Psi4's total energies are the higher, as they would be if it stopped in a higher state. The median difference is 0.3 meV. ", "doubts": ["ωB97X-D3(BJ)'s bonds from iodine to heavy atoms are often 1 to 2% shorter than PBE0-D3(BJ)'s, and probably too short and stiff. We estimate that this lowers every method's vertical affinity and detachment energy by about 0.05 eV for each iodine, and by up to 0.3 eV (10 to 17%) in SnI4.", "Some of these results are doubtful; see the notes after them."], "ionisation": {"vertical_ionisation_energy": {"eV": {"ωB97M-V": 9.04, "PBE0-D3(BJ)": 8.84, "r²SCAN-D4": 8.6, "B2GP-PLYP-D3(BJ)": 8.88, "CCSD(T)": 8.99}, "agreement": "They agree on its sign, and span 0.44 eV (5% of ωB97M-V's).", "of_which_eV": {"spin–orbit": 0.0}}, "adiabatic_ionisation_energy": {"the_ion_is": "rearranged", "eV": {"ωB97M-V": 8.59, "PBE0-D3(BJ)": 8.79, "r²SCAN-D4": 9.08, "B2GP-PLYP-D3(BJ)": 8.6, "CCSD(T)": 8.76}, "agreement": "They agree on its sign, and span 0.49 eV (6% of ωB97M-V's).", "of_which_eV": {"zero-point": 0.0, "spin–orbit": 0.09}}, "the_ion's_relaxation_from_the_neutral's_structure_in_ωB97M-V_eV": -0.53, "the_orbital_that_is_emptied_in_ωB97M-V": {"percent_on": {"Rh 4d": 85, "I 5p": 15}, "rms_radius_Å": 1.4, "without_that_electron_it_is_a": "quintet"}, "notes": ["RhI2⁺ has 1 new I–I contact at a bonding distance (2.68 Å).", "A spectrum is unlikely to show the adiabatic value, since that form is so unlike the neutral, and a barrier may lie between them.", "In the search's def2-SVP, the lowest form with the neutral's bonds is a triplet 0.4 eV higher, which may not be a minimum."]}, "attachment": {"vertical_electron_affinity": {"eV": {"ωB97M-V": 3.6, "PBE0-D3(BJ)": 3.31, "r²SCAN-D4": 3.24, "B2GP-PLYP-D3(BJ)": 3.59, "CCSD(T)": 3.53}, "agreement": "They agree on its sign, and span 0.36 eV (10% of ωB97M-V's).", "of_which_eV": {"spin–orbit": -0.1}}, "adiabatic_electron_affinity": {"eV": {"ωB97M-V": 3.72, "PBE0-D3(BJ)": 3.4, "r²SCAN-D4": 3.31, "B2GP-PLYP-D3(BJ)": 3.69, "CCSD(T)": 3.57}, "agreement": "They agree on its sign, and span 0.41 eV (11% of ωB97M-V's).", "of_which_eV": {"zero-point": 0.0, "spin–orbit": -0.1}}, "anion's_vertical_detachment_energy": {"eV": {"ωB97M-V": 3.73, "PBE0-D3(BJ)": 3.41, "r²SCAN-D4": 3.3, "B2GP-PLYP-D3(BJ)": 3.7, "CCSD(T)": 3.58}, "agreement": "They agree on its sign, and span 0.43 eV (12% of ωB97M-V's).", "of_which_eV": {"spin–orbit": -0.15}}, "the_ion's_relaxation_from_the_neutral's_structure_in_ωB97M-V_eV": -0.12, "the_extra_electron's_orbital_in_the_relaxed_anion_in_ωB97M-V": {"percent_on": {"Rh 4d": 62, "Rh 5s": 23, "I 5p": 13}, "rms_radius_Å": 1.6, "without_that_electron_it_is_a": "quartet"}}, "breaking": {"a_threshold_is": "The least energy that an electron has to bring, for two parts at rest in their lowest forms. An ion can appear later than that, since no barrier or rate of breaking is calculated, and attachment happens only at the molecule's resonances, which aren't calculated either. A negative threshold means that the step gives out energy. To break a bond into neutrals or an ion pair, an electron usually has to excite the molecule first, which can take several eV more than the energy given. Only the breaks that are listed were calculated, and another, such as one within a ligand or the loss of H2 or HX, may need less.", "breaks": [{"parts": [{"species": "RhI", "name": "rhodium monoiodide", "spins": {"RhI": "triplet", "RhI⁺": "quartet", "RhI⁻": "doublet"}, "in_ωB97M-V_eV": {"adiabatic ionisation energy": 8.28, "adiabatic electron affinity": 1.67}}, {"species": "I", "name": "iodine atom", "spins": {"I": "doublet", "I⁺": "triplet", "I⁻": "singlet"}, "in_ωB97M-V_eV": {"adiabatic ionisation energy": 10.32, "adiabatic electron affinity": 2.92}}], "thresholds": [{"bond dissociation energy at 0 K": "RhI2 → RhI + I", "eV": {"ωB97M-V": 1.75, "PBE0-D3(BJ)": 2.11, "r²SCAN-D4": 2.38, "B2GP-PLYP-D3(BJ)": 1.85, "CCSD(T)": 1.98}, "agreement": "They agree on its sign, and span 0.63 eV (36% of ωB97M-V's).", "of_which_eV": {"zero-point": -0.02, "spin–orbit": -0.17}}, {"dissociative ionisation": "e⁻ + RhI2 → RhI⁺ + I + 2 e⁻", "eV": {"ωB97M-V": 10.03, "PBE0-D3(BJ)": 10.33, "r²SCAN-D4": 10.5, "B2GP-PLYP-D3(BJ)": 10.14, "CCSD(T)": 10.24}, "agreement": "They agree on its sign, and span 0.47 eV (5% of ωB97M-V's).", "of_which_eV": {"zero-point": -0.02, "spin–orbit": -0.44}, "dissociation_energy_of_RhI2⁺_into_these_in_ωB97M-V_eV": 1.44}, {"dissociative ionisation": "e⁻ + RhI2 → RhI + I⁺ + 2 e⁻", "eV": {"ωB97M-V": 12.07, "PBE0-D3(BJ)": 12.47, "r²SCAN-D4": 12.76, "B2GP-PLYP-D3(BJ)": 12.11, "CCSD(T)": 12.24}, "agreement": "They agree on its sign, and span 0.69 eV (6% of ωB97M-V's).", "of_which_eV": {"zero-point": -0.02, "spin–orbit": -0.38}, "dissociation_energy_of_RhI2⁺_into_these_in_ωB97M-V_eV": 3.48}, {"dissociative attachment": "e⁻ + RhI2 → RhI⁻ + I", "eV": {"ωB97M-V": 0.08, "PBE0-D3(BJ)": 0.54, "r²SCAN-D4": 0.71, "B2GP-PLYP-D3(BJ)": 0.17, "CCSD(T)": 0.31}, "agreement": "They agree on its sign, and span 0.63 eV (788% of ωB97M-V's).", "of_which_eV": {"zero-point": -0.02, "spin–orbit": -0.15}, "dissociation_energy_of_RhI2⁻_into_these_in_ωB97M-V_eV": 3.8}, {"dissociative attachment": "e⁻ + RhI2 → RhI + I⁻", "eV": {"ωB97M-V": -1.18, "PBE0-D3(BJ)": -0.86, "r²SCAN-D4": -0.62, "B2GP-PLYP-D3(BJ)": -1.07, "CCSD(T)": -0.95}, "agreement": "They agree on its sign, and span 0.56 eV (47% of ωB97M-V's).", "of_which_eV": {"zero-point": -0.02, "spin–orbit": 0.14}, "dissociation_energy_of_RhI2⁻_into_these_in_ωB97M-V_eV": 2.55}, {"ion pair": "e⁻ + RhI2 → RhI⁺ + I⁻ + e⁻", "eV": {"ωB97M-V": 7.11, "PBE0-D3(BJ)": 7.37, "r²SCAN-D4": 7.5, "B2GP-PLYP-D3(BJ)": 7.22, "CCSD(T)": 7.3}, "agreement": "They agree on its sign, and span 0.39 eV (5% of ωB97M-V's).", "of_which_eV": {"zero-point": -0.02, "spin–orbit": -0.13}}]}], "notes": ["In ωB97M-V the lowest dissociative ionisation here is e⁻ + RhI2 → RhI⁺ + I + 2 e⁻, at 10.03 eV. It's the lowest in the other methods too.", "In ωB97M-V the lowest dissociative attachment here is e⁻ + RhI2 → RhI + I⁻, at -1.18 eV. It's the lowest in the other methods too."]}, "structures": [{"species": "RhI2", "spin": "quartet", "⟨S²⟩_in_ωB97M-V": 3.76, "spins_relaxed": ["doublet", "quartet"], "electronic_energies_of_other_low_spins_over_this_one_eV": {"doublet": {"ωB97M-V": 0.03, "PBE0-D3(BJ)": 0.15, "r²SCAN-D4": 0.2, "B2GP-PLYP-D3(BJ)": -0.07}}, "in_ωB97X-D3(BJ)": {"parts": [{"part": "Rh", "count": 1, "Hirshfeld_charge_e": 0.36, "Hirshfeld_spin": 2.31}, {"part": "I", "count": 2, "distances_Å": {"Rh–I": 2.509}, "Hirshfeld_charge_e": -0.18, "Hirshfeld_spin": 0.34}], "angles_degrees": {"I–Rh–I": [180]}, "zero_point_energy_eV": 0.032, "harmonic_wavenumbers_cm⁻¹": "29 30 164 292", "atoms_Å": "Rh 0.000 0.000 0.000; I 2.368 -0.139 0.817; I -2.368 0.140 -0.816"}}, {"species": "RhI2⁺", "spin": "triplet", "⟨S²⟩_in_ωB97M-V": 2.04, "spins_relaxed": ["singlet", "triplet", "quintet"], "starts_relaxed": {"by the learned potential": 64, "by DFT": 15}, "in_ωB97X-D3(BJ)": {"parts": [{"part": "Rh", "count": 1, "Hirshfeld_charge_e": 0.47, "Hirshfeld_spin": 1.72}, {"part": "I", "count": 2, "distances_Å": {"Rh–I": 2.653}, "Hirshfeld_charge_e": 0.27, "Hirshfeld_spin": 0.14}], "angles_degrees": {"I–Rh–I": [61]}, "zero_point_energy_eV": 0.031, "harmonic_wavenumbers_cm⁻¹": "120 134 241", "atoms_Å": "Rh 0.000 0.000 0.000; I 0.481 2.491 -0.777; I -0.604 0.731 -2.478"}}, {"species": "RhI2⁻", "spin": "triplet", "⟨S²⟩_in_ωB97M-V": 2.01, "spins_relaxed": ["singlet", "triplet"], "electronic_energies_of_other_low_spins_over_this_one_eV": {"singlet": {"ωB97M-V": 0.39, "PBE0-D3(BJ)": 0.38, "r²SCAN-D4": 0.5, "B2GP-PLYP-D3(BJ)": 0.45, "note": "This is a mixture of spins (⟨S²⟩ is 0.95 in ωB97M-V), so the pure singlet's gap may differ much. It's probably about twice as large."}}, "starts_relaxed": {"by the learned potential": 36, "by DFT": 13}, "in_ωB97X-D3(BJ)": {"parts": [{"part": "Rh", "count": 1, "Hirshfeld_charge_e": -0.03, "Hirshfeld_spin": 1.82}, {"part": "I", "count": 2, "distances_Å": {"Rh–I": 2.599}, "Hirshfeld_charge_e": -0.49, "Hirshfeld_spin": 0.09}], "angles_degrees": {"I–Rh–I": [180]}, "zero_point_energy_eV": 0.028, "harmonic_wavenumbers_cm⁻¹": "43 44 134 235", "atoms_Å": "Rh 0.000 0.000 0.000; I 2.454 -0.142 0.845; I -2.455 0.129 -0.841"}}], "notes_on_the_results": {"doubts": ["The spin–orbit shift, which is only rough for a transition metal's ions, is 0.44 eV for e⁻ + RhI2 → RhI⁺ + I + 2 e⁻ (and over 0.3 eV for 1 more threshold).", "The methods disagree on the spin of RhI2: the doublet is lower in B2GP-PLYP-D3(BJ), by up to 0.07 eV. The relaxed RhI2 is taken as the quartet in every method.", "The doublet of RhI⁺ lies too close to its quartet to be sure of its spin.", "In the reference determinant of CCSD(T), RhI⁻ is a mixture of spins (⟨S²⟩ is 1.34, against 0.75 for a pure doublet), which makes CCSD(T) less sure.", "In r²SCAN-D4 the adiabatic ionisation energy is above the vertical one, by up to 0.38 eV in electronic energy, which a method's own lowest structures and states couldn't give. These are single points on ωB97X-D3(BJ)'s, so at least one of the two values is poor there."]}, "run_times": ["ωB97X-D3(BJ) relaxations of a neutral species, with its vibrations, and its single points in four functionals and with spin–orbit coupling, and its ions at that structure, its Hartree–Fock orbitals and its dipole in small fields, in PySCF, 3 runs (1 to 3 atoms): 43 to 916 s each on 4 vCPUs (AMD EPYC).", "CCSD(T) in a quadruple-zeta basis, in PySCF, 9 runs (2 to 3 atoms): 76 to 933 s each on 8 vCPUs (AMD EPYC, Intel Xeon).", "search over the ions' shapes, conformers and spins, with the learned potential OrbMol-v2 (3 atoms): 34 s on 4 vCPUs (AMD EPYC).", "ωB97X-D3(BJ) relaxations of a cation, with its vibrations, and its single points in four functionals and with spin–orbit coupling, in PySCF, 3 runs (1 to 3 atoms): 61 to 1,272 s each on 4 vCPUs (AMD EPYC).", "ωB97X-D3(BJ) relaxations of an anion, with its vibrations, and its single points in four functionals and with spin–orbit coupling, in PySCF, 3 runs (1 to 3 atoms): 39 to 1,661 s each on 4 vCPUs (AMD EPYC).", "CCSD(T) in a quadruple-zeta basis, in PySCF, 3 runs (1 atoms): 11 to 45 s each on 4 vCPUs (AMD EPYC)."]}